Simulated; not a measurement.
{"formula": "Na2Co2TeO6", "space_group": "C2/m", "property": "refractive index and optical absorption", "method": {"name": "r²SCAN+U by independent particles, moved to HSE06's gap, without excitons, local fields, phonons or spin–orbit coupling", "program": "dft", "known_error": "We have no test on magnets, and in our tests on 54 other crystals with direct gaps over 1.2 eV, it missed the refractive index measured below the gap by 3% on average."}, "notes": ["In a magnet one shift for all transitions is crude, and those within an ion's own shell, which colour many such crystals, are missing. If p, d or f levels of Te form a band edge, spin–orbit coupling mixes them, which can brighten a weak or forbidden transition, though not one that parity forbids, and can shrink the spread between polarisations.", "The onsets share the error of HSE06's gap. In our tests on 44 magnetic insulators of 3d metals, HSE06 missed the measured gap, mostly an edge of absorption, by 0.7 eV on average, and was usually too wide.", "The remaining notes are on the crystal's structure and ground state.", "In our tests on oxides, the gap in r²SCAN with a U missed measured ones by 0.5 eV on average, and was about as often too wide as too narrow.", "r²SCAN+U can choose the wrong magnetic order, or give one to a crystal that really has none."], "values": {"refractive_index_at_long_wavelengths": 1.83, "electronic_permittivity": 3.35, "refractive_index_at_589_nm": 1.87, "refractive_index_at_589_nm_by_polarisation": {"perpendicular to the ab plane": 1.77, "at 7° from a": 1.91, "at 7° from b": 1.92}, "birefringence_at_long_wavelengths": 0.13, "birefringence_at_589_nm": 0.144, "abbe_number": 32, "onset_of_direct_absorption_at_1_per_μm_eV": 4.04, "onset_above_band_gap_eV": 1.05, "onset_of_direct_absorption_at_10_per_μm_eV": 5.15, "direct_absorption_at_589_nm_per_μm": 0, "efficiency_of_an_ideal_solar_cell_0.5_μm_thick_by_direct_absorption_percent": 0.3}, "structure": {"cell": {"a": 5.368, "b": 9.081, "c": 5.749, "beta": 109.62}, "sites": [["Na", "4g", 0, 0.1781, 0], ["Co", "4h", 0, 0.3358, 0.5], ["Te", "2c", 0, 0, 0.5], ["O", "4i", 0.2322, 0, 0.3041], ["O", "8j", 0.2201, 0.1569, 0.6961]], "relaxed_in": "r²SCAN+U (U = 2.3 eV on Co)", "starting_structure": "a calculated one from the Open Quantum Materials Database"}, "ground_state": {"method": "r²SCAN+U", "program": "dft", "energy_above_hull_meV_per_atom": 0, "magnetic_order": "antiferromagnetic"}, "notes_on_the_results": {"notes": ["Every transition is moved up by 0.82 eV, which makes the least direct gap 3.00 eV, as in HSE06. That is also its band gap.", "The transition across r²SCAN+U's least direct gap is forbidden or nearly so: its Kane energy 2|p|²/m is under 0.01 eV. The first transition at that point whose mean Kane energy is 1 eV or more lies 1.99 eV higher.", "Direct absorption that is under 1 per μm, but can still matter in a thick piece, begins at the least direct gap of 3.00 eV.", "Some polarisation reaches 1 per μm at 3.94 eV, and at 4.77 eV all of them do, a spread of 0.83 eV. The first polarisation lies at 26° from b and the last nearly perpendicular to the ab plane, 80° apart.", "Up to 10 eV, the mean ε₂, smoothed by 0.1 eV, has peaks of 2.3 at 5.9 eV, 2.7 at 7.0 eV, 2.8 at 7.9 eV and 2.8 at 8.9 eV.", "Sunlight (AM1.5G) offers 1.9 mA/cm² above the band gap of 3.00 eV, of which a film 500 nm thick on a mirror, with no reflection at its front, absorbs 0.1. With only the radiative loss of a perfect absorber with that gap, a film's efficiency would be 0.3%."]}, "run_times": {"this_property": ["HSE06 single point with band energies (22 atoms, 32 k-points, bands at 4 k-points, spin-polarised): 2.9 min on 16 vCPUs (Intel Xeon).", "r²SCAN+U single point with independent-particle optics (22 atoms, 144 k-points, 36-point k-mesh for the optics, 184 bands, k·p interpolation between the k-points, spin-polarised): 3.0 min on 16 vCPUs (Intel Xeon).", "r²SCAN+U single point with independent-particle optics (22 atoms, 144 k-points, 1 k-point for the optics, 51 empty bands, spin-polarised): 65 s on 16 vCPUs (Intel Xeon).", "Together these used 1.9 vCPU-hours."]}}